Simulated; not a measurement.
{"step": "Al(CH3CH(CH2)CH3)2(Cp)* → Al(CH3CH(CH2)CH3)2* + (Cp)*", "abbreviations": {"CH3CH(CH2)CH3": "isobutyl, C4H9", "Cp": "cyclopentadienyl, C5H5"}, "face": "RhAl(110)", "about": "Part of a network of reactions for the thermal atomic layer deposition of RhAl on itself. The slab was cut from the crystal at rev-vdW-DF2's lattice (a = 2.990 Å), and is 6.4 Å thick, with its lowest 50% of atoms held and Al and Rh outermost. In rev-vdW-DF2 it had the lowest surface energy of 8 endings of 5 low-index faces that aren't polar, each in its smallest cell, at chemical potentials midway between those of the film's equilibria with its two neighbouring solids. In rev-vdW-DF2's tests of this slab with Cl, CO and an adatom, a finer k-mesh than the energies' moved an energy of adsorption by up to 0.04 eV (2.3%), a wider cell (where the site was the same) by 0.009 eV (0.5%), and more held layers by 0.06 eV (3.7%), where the percentages are of those energies' mean size.", "method": "Plane-wave PAW DFT in our DFT code. rev-vdW-DF2 made the structures and vibrations, from starts that learned potentials proposed, and r²SCAN+rVV10, optB88-vdW and RPBE are single points on those structures. optB88-vdW is close kin to rev-vdW-DF2, so their agreement shows little, and RPBE has no dispersion, so it binds large fragments too weakly. A star marks what is adsorbed. Each fragment is alone in its cell on a clean face, where a film that grows is crowded and rough. Energies are electronic, with no zero-point energy unless they say so. The slab is Al56Rh56, with its lowest 56 atoms held, in a cell of 1.77 nm² by 27.5 Å, with a dipole correction. Its k-mesh is 2×2 shifted for structures and 2×2 shifted for energies, which are extrapolated from a Gaussian smearing of 0.2 eV. Each energy had a search for lower electronic states. rev-vdW-DF2's also tested for a magnet, and the other methods have spin only where it found one. Wavenumbers are with the slab held still, so by the reduced mass the stretch of a bond to one of its atoms is too low, by up to about half where that atom is much the lighter. Reactants and products are each at their lowest found, and apart, from runs that aren't among those timed here. Free molecules and solids were relaxed in rev-vdW-DF2 too, in cells and meshes of their own, and each method has one cutoff for them and the slab. Atoms count as bonded within 1.22 times the sum of their covalent radii plus 0.1 Å, and hollows of different stacking aren't told apart.", "search": "The learned potential PET-MAD began 32 scans, and refined the lowest, which it also tried at 24 other places. Another learned potential climbed from 32 copies of the lowest tops. DFT tried 3 of the lowest paths, and a lower one may exist. Moves between sites and conformers are taken to be faster than the step. One calculator jumped between all these structures, which is the likely cause of any warning on its trajectory's energy.", "known_errors": ["Against 15 barriers of small molecules on Ru, Rh, Ir and NiAl, derived from measurements (three are those of functionals that match molecular beams, one of them RPBE), the mean absolute error was 0.41 eV (46% of the mean size) in rev-vdW-DF2, 0.50 (55%) in r²SCAN+rVV10, 0.35 (39%) in optB88-vdW and 0.16 (18%) in RPBE. On average rev-vdW-DF2 put the 7 from the gas 0.56 eV (77%) too low, the 5 splittings on the surface 0.29 eV (31%) too low and the 3 recombinations 0.28 eV (22%) too high. In rev-vdW-DF2, 29 differences between them of over 0.2 eV (0.87 on average) were 58% off, and 86% had the right sign. So rev-vdW-DF2 missed our pass mark (0.2 eV and 25%, with differences under 50% off and 85% right in sign). RPBE met it. Trends between faces are barely tested. No measured case had a halogen, a precursor or a large ligand, or was on Mo or a silicide.", "In all 26 whole reactions that were checked against tabulated enthalpies (of metal halides, carbonyls and RuO₄), all four methods put the way from the gaseous precursor to the film too far uphill, by a mean 1.6 to 1.9 eV a molecule (47% to 57% of the mean size). Their spread doesn't show this error, and how it's shared among the steps is unknown.", "A random 162 steps were searched again on PET-MAD alone, about three times as hard and from another seed. In rev-vdW-DF2 its top was over 0.1 eV lower (about 14% of a typical barrier) in 24, and that much higher in 11. Only 10 of the lower ones were converged saddles that lead to the products, and those were at most 0.5 eV lower.", "As a test of the program alone, VASP made r²SCAN+rVV10 single points on the same structures for 1099 steps of smaller fragments without spin. Its barriers differed from our DFT code's by a mean 0.004 eV (0.6% of their mean size), and by at most 0.03."], "outcome": "In DFT a rough band between a minimum of the reactants and one of the products showed no saddle above both, so the top is the highest minimum on it.", "top_above_the_reactants_eV": {"rev-vdW-DF2": 0.0, "r²SCAN+rVV10": 0.0, "optB88-vdW": 0.0, "RPBE": 0.0, "range": "0.00 eV, of values near zero (0.00 eV without RPBE)"}, "top_above_the_free_molecule_eV": {"rev-vdW-DF2": -2.57, "r²SCAN+rVV10": -2.95, "optB88-vdW": -2.47, "RPBE": -0.08, "range": "2.87 eV, 142% of their mean size (0.48 eV without RPBE)", "signs": "agree"}, "reaction_energy_eV": {"rev-vdW-DF2": -0.31, "r²SCAN+rVV10": -0.27, "optB88-vdW": -0.37, "RPBE": -0.43, "range": "0.16 eV, 46% of their mean size (0.10 eV without RPBE)", "signs": "agree"}, "rates": {"about": "By transition-state theory, at kT/h over the highest in free energy of the top and the two sides, with no tunnelling, diffusion or count of equivalent paths. Where two fragments meet, a constant is per site, and is to be multiplied by both coverages. The adsorbate's atoms vibrate harmonically on a rigid slab, with imaginary modes and those under 50 cm⁻¹ raised to that, which understates the entropy of what is loosely bound.", "°C": [200, 300, 400], "forward": {"rev-vdW-DF2_zero_point_change_to_the_top_eV": 0.0, "rev-vdW-DF2_prefactor_over_the_top_at_300_°C_per_s": "9.3e+12", "log10_rate_constant_per_s": {"rev-vdW-DF2": [12.9, 13.0, 13.0], "r²SCAN+rVV10": [12.9, 13.0, 13.0], "optB88-vdW": [12.9, 13.0, 13.0], "RPBE": [12.9, 13.0, 13.0], "range": [0.0, 0.0, 0.0], "range_without_RPBE": [0.0, 0.0, 0.0]}}, "backward": {"rev-vdW-DF2_zero_point_change_to_the_top_eV": 0.02, "rev-vdW-DF2_prefactor_over_the_top_at_300_°C_per_s": "1.5e+12", "log10_rate_constant_per_s": {"rev-vdW-DF2": [8.5, 9.2, 9.7], "r²SCAN+rVV10": [9.0, 9.6, 10.0], "optB88-vdW": [7.9, 8.7, 9.2], "RPBE": [7.2, 8.1, 8.8], "range": [1.8, 1.5, 1.2], "range_without_RPBE": [1.1, 0.9, 0.8]}}, "from_the_gas": {"about": "Of an ideal gas that is trapped at every collision, and then either leaves or takes this step, on 15 sites a nm².", "collisions_per_site_and_s_at_10_Pa": [5600.0, 5100.0, 4700.0], "log10_chance_per_collision": {"rev-vdW-DF2": [0.0, 0.0, 0.0], "r²SCAN+rVV10": [0.0, 0.0, 0.0], "optB88-vdW": [0.0, 0.0, 0.0], "RPBE": [-6.2, -6.3, -6.3], "range": [6.2, 6.3, 6.3], "range_without_RPBE": [0.0, 0.0, 0.0]}}}, "in_rev-vdW-DF2": {"apart": {"Al(CH3CH(CH2)CH3)2(Cp)*": "Al to 1 Al and 1 Rh; C to 1 Al; C to 1 Rh (×4)", "Al(CH3CH(CH2)CH3)2*": "Al to 1 Rh", "(Cp)*": "C to 1 Rh (×3)"}, "along_the_path": {"before": {"eV_against_the_top_on_the_structures_mesh": 0.0, "parting_Al1–C30_Å": 2.43, "bonded": "Al to 1 Al and 1 Rh; C to 1 Rh (×4); C to 1 Al"}, "top": {"eV_against_the_top_on_the_structures_mesh": 0.0, "parting_Al1–C30_Å": 2.43, "bonded": "Al to 1 Al and 1 Rh; C to 1 Rh (×4); C to 1 Al"}, "after": {"eV_against_the_top_on_the_structures_mesh": -0.01, "parting_Al1–C30_Å": 3.11, "bonded": "Al to 1 Rh; C to 1 Rh (×4); C to 1 Al"}}, "at_the_top": {"bonds_to_the_slab_Å": {"Al1–Rh(s)": [2.49], "Al1–Al(s)": [2.82], "C28–Rh(s)": [2.29], "C30–Al(s)": [2.17], "C32–Rh(s)": [2.23], "C34–Rh(s)": [2.3], "C36–Rh(s)": [2.24]}, "own_bonds_Å": {"Al1–C2": 2.02, "C2–C5": 1.53, "C5–H6": 1.14, "C5–C7": 1.52, "C5–C11": 1.53, "Al1–C15": 2.01, "C15–C18": 1.53, "C18–C20": 1.53, "C18–C24": 1.53, "Al1–C30": 2.43, "C28–C30": 1.51, "C30–C32": 1.5, "C32–C34": 1.43, "C28–C36": 1.43, "C34–C36": 1.48}, "bader_charge_e": -0.35, "bader_charges_e": {"Al1": 2.1, "C2": -0.63, "C5": 0.07, "C7": 0.02, "C11": 0.02, "C15": -0.65, "C18": 0.08, "C20": 0.02, "C24": 0.02, "C28": -0.13, "C30": -0.62, "C32": -0.11, "C34": -0.18, "C36": -0.14}, "work_function_eV": {"clean": 5.02, "with_it": 4.5}, "d_band_centre_of_the_bonded_atoms_when_clean_eV": -1.62, "largest_move_of_a_slab_atom_Å": 0.17, "wavenumbers_cm-1": "33 47 54 62 69 85 89 100 120 125 143 155 177 193 210 217 227 255 256 262 293 318 323 344 349 371 383 412 420 542 564 568 591 615 642 748 752 790 802 803 805 842 884 893 897 912 926 931 932 940 941 955 974 984 995 1027 1035 1040 1050 1124 1143 1145 1152 1159 1170 1176 1223 1230 1265 1282 1287 1297 1323 1341 1343 1349 1354 1359 1367 1381 1421 1424 1430 1431 1440 1446 1446 1449 2433 2707 2768 2859 2884 2888 2901 2910 2913 2925 2933 2962 2971 2979 2981 2982 2985 2988 3012 3069 3079 3092 3099", "structure_Å": "Al1 0.00 0.00 2.21; C2 -1.14 -1.18 3.39; H3 -1.05 -0.76 4.42; H4 -0.64 -2.16 3.44; C5 -2.63 -1.41 3.09; H6 -2.73 -1.58 1.97; C7 -3.47 -0.18 3.43; H8 -3.41 0.04 4.51; H9 -3.14 0.72 2.89; H10 -4.54 -0.34 3.18; C11 -3.18 -2.66 3.76; H12 -2.61 -3.56 3.46; H13 -3.12 -2.58 4.86; H14 -4.24 -2.83 3.48; C15 0.98 1.56 3.02; H16 1.53 1.20 3.92; H17 1.79 1.83 2.29; C18 0.22 2.84 3.39; H19 -0.34 3.20 2.49; C20 1.17 3.97 3.80; H21 1.90 4.18 3.00; H22 1.74 3.69 4.70; H23 0.62 4.90 4.01; C24 -0.82 2.58 4.49; H25 -1.56 1.83 4.18; H26 -0.33 2.21 5.40; H27 -1.36 3.51 4.74; C28 3.45 -1.37 2.09; H29 4.00 -0.53 2.51; C30 1.95 -1.45 2.23; H31 1.67 -1.06 3.23; C32 1.65 -2.91 2.08; H33 0.75 -3.35 2.51; C34 2.87 -3.65 1.99; H35 2.99 -4.67 2.37; C36 4.00 -2.68 2.02; H37 4.97 -2.95 2.43; Al(s) 1.70 -0.90 0.15; Rh(s) -0.68 -0.04 -0.19; Rh(s) 4.18 -1.81 -0.04; Rh(s) 1.82 -3.56 -0.05"}}, "notes": ["Whatever has over nine atoms other than H is in a wider cell than the rest. Each energy is taken against its own cell's clean slab.", "No barrier was sought between the gas and its adsorbed state."], "notes_on_the_results": {"doubts": ["Al(CH3CH(CH2)CH3)2(Cp)* has a ring that lies on the slab, and holds its Al by only one carbon, so it's well on the way to splitting."]}, "run_times": ["a search for a fragment's poses with the learned potential PET-MAD (149 atoms): 1,709 s on 16 vCPUs (Intel Xeon).", "a search for a step's saddles with the learned potential PET-MAD (149 atoms): 1,587 s on 16 vCPUs (Intel Xeon).", "rev-vdW-DF2 search for a saddle and its ends in our DFT code, with the learned potential PET-MAD choosing the steps (149 atoms): 2,178 s on 16 vCPUs (AMD EPYC).", "rev-vdW-DF2 relaxation of a slab in our DFT code (112 atoms): 67 s on 16 vCPUs (AMD EPYC).", "rev-vdW-DF2 single point on a slab in our DFT code, with a search for lower electronic states, 3 runs (112 to 149 atoms): 45 to 396 s each on 16 vCPUs (AMD EPYC).", "r²SCAN+rVV10 single point on a slab in our DFT code, with a search for lower electronic states, 2 runs (112 to 149 atoms): 139 to 192 s each on 16 vCPUs (AMD EPYC).", "optB88-vdW single point on a slab in our DFT code, with a search for lower electronic states, 2 runs (112 to 149 atoms): 38 to 78 s each on 16 vCPUs (AMD EPYC, Intel Xeon).", "RPBE single point on a slab in our DFT code, with a search for lower electronic states, 2 runs (112 to 149 atoms): 48 to 116 s each on 16 vCPUs (AMD EPYC, Intel Xeon).", "searches for saddles and their ends with a learned potential, and not DFT (149 atoms): 23 s on one shared H100.", "rev-vdW-DF2 force constants of an adsorbate by finite differences in our DFT code, 7 runs (149 atoms): 829 to 3,736 s each on 16 vCPUs (AMD EPYC, Intel Xeon)."]}